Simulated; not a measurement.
{"formula": "YSc2Ni", "space_group": "Pnma", "property": "relaxed structure and formation energy", "method": {"name": "r²SCAN", "program": "dft", "known_error": "On alloys and other crystals with few anions or none in our tests, it missed measured formation enthalpies by 0.05 eV per atom and volumes by 1.5% on average. Its competing phases and elements may have used any of our builds. Put on one zero, their energies agreed within 0.13 meV per atom in nine of ten, but about one magnetic run in fifty ended in another state."}, "notes": ["A learned potential took the relaxation's first steps, and DFT finished it. No distortion of lower symmetry was looked for, except any that an order of spins or orbitals brings, so the crystal may be unstable against one.", "The hull is built from a list of measured and predicted phases of these elements, in the same method. Most of those were relaxed by a learned potential and then loosely by DFT, which in a few left the potential's cell as it was.", "In our tests the cohesive energies of 22 transition metals missed by 0.4 eV per atom on average, and a compound carries its elements' errors in proportion.", "The states at the Fermi level are averaged over about 0.1 eV.", "The formation energy is relative to hcp Y (ferromagnetic in r²SCAN, unlike the real metal; the moments lower that metal by about 40 meV per Y atom), hcp Sc (ferromagnetic in r²SCAN, unlike the real metal; the moments lower that metal by about 40 meV per Sc atom) and ferromagnetic fcc Ni.", "Our list of phases has no other structure of this formula, so none was compared."], "caution": "Some of these results are doubtful; see the notes after them.", "structure": {"cell": {"a": 6.498, "b": 9.365, "c": 5.927}, "sites": [["Y", "4c", 0.0291, 0.25, 0.13], ["Sc", "8d", 0.1705, 0.0638, 0.6779], ["Ni", "4c", 0.3925, 0.25, 0.9175]], "relaxed_in": "r²SCAN", "before_relaxation": {"source": "a calculated one from the Alexandria database", "space_group": "Pnma", "cell": {"a": 6.531, "b": 9.173, "c": 6.019}, "sites": [["Y", "4c", 0.021, 0.25, 0.1285], ["Sc", "8d", 0.1745, 0.0637, 0.6796], ["Ni", "4c", 0.3951, 0.25, 0.9261]]}}, "values": {"formation_energy_eV_per_atom": -0.23, "energy_above_hull_meV_per_atom": 23, "cohesive_energy_eV_per_atom": 4.44, "band_gap_eV": 0.0, "states_at_fermi_level_per_eV_per_atom": 0.67, "unenhanced_sommerfeld_coefficient_mJ_per_K2_per_mol_of_atoms": 1.59, "density_g_per_cm3": 4.37, "volume_Å3_per_atom": 22.55, "magnetic_order": "ferromagnetic", "kind_of_order_is_decided_in_this_method": false, "net_moment_μB_per_formula_unit": 0.81, "dimensions_of_bonding": 3, "is_polar": false, "nearest_neighbours_Å": {"Sc–Ni": 2.57, "Y–Ni": 2.68}, "neighbours": {"Y": "3 Ni (1 at 2.68, 1 at 2.83 and 1 at 3.36 Å, the nearest two 136° apart), 8 Sc at 3.33 to 3.54 Å and 2 Y at 3.55 Å", "Sc": "3 Ni (1 at 2.57, 1 at 2.67 and 1 at 3.34 Å, the nearest two 93° apart), 6 Sc (1 at 3.28, 4 at 3.36 and 1 at 3.49 Å) and 4 Y at 3.33 to 3.54 Å", "Ni": "6 Sc (2 at 2.57, 2 at 2.67 and 2 at 3.34 Å) and 3 Y (1 at 2.68, 1 at 2.83 and 1 at 3.36 Å)"}, "shortest_distances_of_other_pairs_Å": {"Ni–Ni": 3.81}, "lowest_mixture_of_other_formulas": [{"formula": "Sc2Ni", "space_group": "Pnma", "share_of_atoms": 0.75, "formation_energy_eV_per_atom": -0.337, "structure_is_by_analogy": true}, {"formula": "Y", "share_of_atoms": 0.25}], "energy_above_that_mixture_meV_per_atom": 23}, "notes_on_the_results": {"notes": ["The relaxed crystal is itself among the listed phases, one from Alexandria.", "The magnetic order is undecided, since a rougher run with opposed spins, which are slight within the atomic spheres, ended near or below parallel spins and wasn't followed up. DFT often gives a metal weak moments that the real one lacks, so this one's may not be real."]}, "run_times": {"relaxation_and_ground_state": ["The learned potential PET-OMat, first guess at the structure, which DFT may not use (16 atoms): 11 s on 4 vCPUs (AMD EPYC).", "r²SCAN single point, 2 runs (16 atoms): 24 s (120 k-points, light settings) and 40 s (24 k-points, spin-polarised) on 4 vCPUs (AMD EPYC).", "r²SCAN single point, 9 runs (16 atoms): from 14 s (240 k-points) to 53 s (120 k-points, spin-polarised, light settings) on 16 vCPUs (AMD EPYC), summing to 4.6 min.", "r²SCAN relaxation, 2 runs (16 atoms): 24 s (120 k-points, 6 steps) and 38 s (96 k-points, spin-polarised, 7 steps) on 16 vCPUs (AMD EPYC).", "r²SCAN single point with band energies (16 atoms, 240 k-points, bands at 138 k-points, spin-polarised): 59 s on 16 vCPUs (AMD EPYC).", "Together these used 1.9 vCPU-hours."]}}